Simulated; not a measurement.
{"formula": "Y3Ag3ZrTe8", "space_group": "R-3m", "property": "electric field gradients and quadrupole couplings", "method": {"name": "r²SCAN+rVV10", "program": "dft", "known_error": "In our tests on 74 crystals, 83 quadrupole couplings of various elements lay typically 10% from the measured ones, and within 25% four times in five, though small ones can be far off."}, "notes": ["The gradients are for atoms at rest. Vzz is the tensor's principal value of largest size. A coupling is the size of eQVzz/h, for the isotope's tabulated quadrupole moment Q (Stone, IAEA, INDC(NDS)-0833, 2021). A site's number counts its element's sites in the structure's order.", "Spin–orbit coupling is left out, which can move the gradients at and beside Te. In our tests it moved some heavy elements' by next to nothing, and Bi's in Bi₂Se₃ by over half.", "The remaining notes are on the crystal's structure and ground state.", "r²SCAN+rVV10 puts Cu's and Ag's filled d levels too high, so such a compound's gap is typically 0.6 to 1.1 eV too narrow, and can close.", "With spin–orbit coupling a gap in r²SCAN+rVV10 is usually too narrow, so it needn't be nearer the real one than the gap without."], "caution": "Some of these results are doubtful; see the notes after them.", "values": {"sites": {"Ag": {"Vzz_1e21_V_per_m2": 0.4, "asymmetry": 0.24}, "Y": {"Vzz_1e21_V_per_m2": 0.43, "asymmetry": 0.38}, "Zr": {"Vzz_1e21_V_per_m2": -1.61, "asymmetry": 0.0, "Vzz_axis": "along c", "isotope": "91Zr", "quadrupole_coupling_size_MHz": 6.87, "highest_NQR_line_MHz": 2.06}, "Te1": {"Vzz_1e21_V_per_m2": 0.9, "asymmetry": 0.0}, "Te2": {"Vzz_1e21_V_per_m2": -1.44, "asymmetry": 0.87}}}, "structure": {"cell": {"a": 8.616, "c": 21.084}, "sites": [["Ag", "9d", 0.5, 0, 0.5], ["Y", "9e", 0.5, 0, 0], ["Zr", "3a", 0, 0, 0], ["Te", "6c", 0, 0, 0.2474], ["Te", "18h", 0.1605, 0.8395, 0.082]], "relaxed_in": "r²SCAN+rVV10", "starting_structure": "a calculated one from the Alexandria database"}, "ground_state": {"method": "r²SCAN+rVV10", "program": "dft", "energy_above_hull_meV_per_atom": 72, "magnetic_order": "none"}, "notes_on_the_results": {"notes": ["Where the asymmetry is near 1, Vzz's sign and axis say little."]}, "run_times": {"this_property": ["r²SCAN+rVV10 single point with electric field gradients (15 atoms, 108 k-points): 23 s on 4 vCPUs (AMD EPYC)."]}}